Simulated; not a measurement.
{"formula": "BaSnO3", "space_group": "Pm-3m", "property": "sound speeds, the Debye temperature, and rough estimates of the thermal conductivity", "method": {"name": "Christoffel's equation for sound, starting from the crystal as relaxed in revPBE", "program": "dft", "run_in": "revPBE", "by_quantity": ["Debye temperature, longitudinal speed of sound, transverse speed of sound: revPBE, from the elastic constants"], "in_general": "The elastic constants, from strained cells in the ground state's own method, give the speeds and the Debye temperature. Cahill's model gives the conductivity of a glass, and Slack's formula a rough one for the crystal, with no scattering calculated and the anharmonicity guessed from Poisson's ratio. In our test on 51 measured crystals, with r²SCAN's elastic constants, Slack's was typically off by a factor of 2.6, either way. The ground state's own program gives the stresses. Our own scripts fit the elastic constants to them, and apply the published formulas."}, "values": {"longitudinal_sound_speed_of_a_polycrystal_in_km/s": 5.9, "shear_sound_speed_of_a_polycrystal_in_km/s": 3.52, "Debye_mean_of_the_sound_speeds_in_km/s": 3.9, "highest_sound_speed_in_any_direction_in_km/s": 5.94, "lowest_sound_speed_in_any_direction_in_km/s": 3.45, "acoustic_impedance_of_a_polycrystal_in_MRayl": 40.1, "Debye_temperature_from_the_elastic_constants_in_K": 472, "least_lattice_thermal_conductivity_at_300_K_by_Cahill's_model_in_W/(m_K)": 1.03, "lattice_thermal_conductivity_at_300_K_by_Slack's_formula_in_W/(m_K)": 30.5}, "structure": {"cell": {"a": 4.204}, "sites": [["Ba", "1a", 0, 0, 0], ["Sn", "1b", 0.5, 0.5, 0.5], ["O", "3c", 0, 0.5, 0.5]], "relaxed_in": "revPBE", "starting_structure": "a measured one from the Crystallography Open Database"}, "notes_on_the_results": {"notes": ["Sound, from the elastic constants by the DFT code's revPBE: in a polycrystal 5.90 km/s lengthwise and 3.52 in shear, from a bulk modulus of 124 GPa, a shear modulus of 84.2 GPa and a density of 6.79 g/cm³. Its acoustic impedance is 40.1 MRayl.", "The three waves' speeds in km/s are 5.85, 3.57 and 3.57 along a. Over all directions they range from 3.45 to 5.94.", "Debye temperature: 472 K, from a mean speed of 3.90 km/s, which is over the single crystal's directions and weights the slowest waves most.", "Cahill's model gives 1.03 W/(m K) at 300 K for the conductivity that its lattice would have as a glass, which is roughly the least that it could have.", "Slack's formula gives 30 W/(m K) at 300 K, for 5 atoms in the primitive cell and a Grüneisen parameter of 1.38, which is only guessed from Poisson's ratio, 0.22. No scattering of phonons was calculated."]}, "run_times": {"this_calculation": ["revPBE relaxation in a fixed cell for the elastic constants, 2 runs (5 atoms, 16×16×16 k-mesh, 1 step): 7 to 8 s each on 16 vCPUs (Intel Xeon)."]}}